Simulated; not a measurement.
{"formula": "Ag3TaS4", "space_group": "P-43m", "property": "point defect", "of": {"defect": "Cl on S's site"}, "method": {"name": "HSE06 supercell at one k-point, with the atoms held where r²SCAN+rVV10 left them after a search in PBEsol, and corrected for its size", "program": "VASP 6.6.1, with our DFT code for the band gap and the permittivities, and pydefect 0.10.1 for the correction"}, "notes": ["Charges from +1 to −1 were calculated, in a supercell of 48 atoms whose images lie 10.4 Å apart. There, at one mean-value k-point, away from Γ, VASP relaxed twelve defect structures with PBEsol, and then, with r²SCAN+rVV10, the best at each charge that the defect held. A relaxation stops, often at its first step in the second functional, once it is predicted to gain under 4 meV more in the first or 8 meV in the second, and that gain is counted. One that runs out of steps may have up to 50 meV left. The size correction (after Kumagai and Oba) uses a static permittivity of 4.9.", "Only the nearest neighbours are listed, so longer bonds may be left out.", "The remaining notes are on the crystal's structure and ground state.", "r²SCAN+rVV10 puts Cu's and Ag's filled d levels too high, so such a compound's gap is typically 0.6 to 1.1 eV too narrow, and can close."], "caution": "Some of these results are doubtful; see the notes after them.", "structure": {"cell": {"a": 6.015}, "sites": [["Ag", "3c", 0, 0.5, 0.5], ["Ta", "1b", 0.5, 0.5, 0.5], ["S", "4e", 0.2762, 0.2762, 0.2762]], "relaxed_in": "r²SCAN+rVV10", "starting_structure": "a calculated one, made by putting other elements into a structure from the Materials Project or the Crystallography Open Database and relaxing it with the learned potential PET-OMat"}, "values": {"host_band_gap_eV": 2.78, "stable_charges": [1, -1], "further_charges_may_be_stable": true, "transition_levels": [{"charges": "+1/-1", "above_valence_band_eV": 1.64, "below_conduction_band_eV": 1.14}]}, "ground_state": {"method": "r²SCAN+rVV10", "program": "our DFT code", "energy_above_hull_meV_per_atom": 34, "magnetic_order": "none"}, "notes_on_the_results": {"notes": ["VASP then ran HSE06 on three of the defect's structures and on the perfect cell, with the atoms held. Those are the states that were stable in r²SCAN or might become so, and the hybrid hasn't tested any other charge. The valence-band top is the perfect cell's highest level, moved by r²SCAN's step from its k-point to the true top, and the gap of 2.8 eV is HSE06's by our DFT code. These values leave out spin–orbit coupling, which narrows the ground state's gap by 0.05 eV.", "As the Fermi level rises through the gap, the defect's charge goes from +1 to −1. (+1/−1) lies 1.64 eV above the valence-band top and 1.14 eV below the conduction-band bottom. It takes more than one electron at once, but there the charge 0 lies 0.01 eV higher, so near that a negative U isn't shown.", "Counting from the valence-band top, the study from r²SCAN+rVV10's energies, in the same gap, has (+1/−1) at 1.52 eV.", "At a charge of +1, it has 1 Ta at 2.35 Å, where S had 1 Ta at 2.33 Å and 3 Ag at 2.53 Å (of which 3 Ag are now 2.88 Å away). At a charge of −1, it has 3 Ag at 2.70 to 2.75 Å, where S had 1 Ta at 2.33 Å and 3 Ag at 2.53 Å (of which 1 Ta is now 4.25 Å away), and lies 1.7 Å off the site.", "HSE06 often makes so wide a gap too narrow, by a few tenths of an eV or, in the widest, by over 2 eV, so levels may lie further from one edge or both than is given, and one just inside the true gap may be missed."], "on_the_method": {"known_error": "Twenty donors' levels were 0.13 eV from measured ones on average, but the eight deeper than 0.1 eV were 0.3 off and the worst 1.2."}}, "run_times": {"this_property": ["Our DFT code, r²SCAN single point, 2 runs (8 atoms): 7 s (54 k-points) and 8 s (256 k-points) on 4 vCPUs (AMD EPYC).", "Our DFT code, r²SCAN single point with band energies, 3 runs (8 atoms, 54 k-points): from 7 s (bands at 6 k-points) to 11 s (bands at 4 k-points) on 4 vCPUs, summing to 26 s.", "Our DFT code, HSE06 single point with band energies (8 atoms, 54 k-points, bands at 2 k-points): 42 s on 16 vCPUs (AMD EPYC).", "Our DFT code, r²SCAN single point with band energies (8 atoms, 5×5×5 k-mesh, bands at 4 k-points): 6 s on 4 vCPUs (AMD EPYC).", "Our DFT code, r²SCAN DFPT Γ-point phonons, permittivity and Born charges with their ground state (8 atoms, 5×5×5 k-mesh, further k-points of its own for the field's response): 24 s on 16 vCPUs (AMD EPYC).", "pydefect, finite-size charge corrections, 13 runs: 2 to 3 s each on 4 vCPUs, summing to 31 s.", "Its runs, timed or not, include those on the perfect crystal, and the semilocal search for the defect's structures."]}}